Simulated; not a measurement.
{"material": "amorphous Zr₀.₉Si₀.₁O₁.₂₂N₀.₅₂ on 4H-SiC", "family": "amorphous insulators on GaN and silicon carbide", "design": {"channel": "4H-SiC", "host": "Zr", "guest": "Si", "share": 0.1, "nitrogen": 0.3}, "what": "one periodic stack of amorphous Zr₀.₉Si₀.₁O₁.₂₂N₀.₅₂ and 4H-SiC(0001), with two interfaces", "formula": "Zr32C120H24N22O51Si124", "method": "Quenched from the melt with the learned potential PET-MAD, and partly relaxed in r²SCAN with the channel's inner planes held. The barriers use this stack's line-up, HSE06 edges for the channel, and dielectric-dependent PBE0 edges for the vibrating glass. The channel is two mirrored halves, whose backs are capped with hydrogen and face each other across a gap.", "check_against_measurements": {"summary": "Barriers for holes were compared with 18 photoemission values from three groups, mostly of simple oxides on GaN. A change of insulator within one group's values was 0.63 eV off, against 1.03 eV for predicting no change, but among the metal oxides alone it was hardly better than predicting no change. Barriers for electrons failed the same check (1.6 eV off, no better than no change), and oxynitrides, the interface's own dipole and the other properties are unchecked.", "properties": {"barrier for holes": {"bar": "missed, with an error in a change of 0.63 eV, where 0.5 was allowed and predicting no change gives 1.03", "least_change_taken_as_resolved": "0.65 eV"}}, "failed": {"barrier for electrons": "an error in a change of 1.63 eV, against a bar of 0.50 and 1.60 for predicting no change"}}, "known_limit": "Against 12 measured cases on GaN and SiC, ten of this method's conduction edges were within about 0.8 eV, as often high as low. MgO's was about 3 eV too low, and that of an oxide of Al and Ti 1.5 eV too high. So a change in the barrier for electrons between insulators was no better than predicting none.", "caveats": ["By our own rule, a cell is partly crystallised if its cations' strongest Bragg peak is over half a perfect crystal's. Glassy ones have 0.15 to 0.4 of it, and some lie between.", "The hybrid's gaps of these glasses can miss those of real films by about 2 eV either way. Silica's is 9.9 eV against a measured 8.9 (Afanas'ev and Stesmans, 2000), and MgO's barriers on GaN are 2.3 eV for holes and 0.1 for electrons, against a measured 1.2 and 2.8 (Supardan and colleagues, 2019)."], "quench_ps": 13.8, "partly_crystallised": false, "strongest_bragg_peak_of_the_cations": 0.309, "barriers_ev": {"electrons": -0.217, "holes": 1.139}, "r2scan_gap_at_one_k_point_ev": 2.378, "largest_force_left_ev_angstrom": 0.114, "structure_from_learned_potential": {"lattice_angstrom": [[9.228, 5.328, 0.0], [-9.228, 5.328, 0.0], [0.0, 0.0, 44.11]], "sites_fractional": [["Si", 0.9982, 0.5004, 0.6216], ["Si", 0.1636, 0.8321, 0.6209], ["Si", 0.9995, 0.998, 0.6213], ["Si", 0.1662, 0.3275, 0.6206], ["Si", 0.3331, 0.6661, 0.6215], ["Si", 0.3343, 0.1643, 0.6199], ["Si", 0.4944, 0.4993, 0.6234], ["Si", 0.6675, 0.834, 0.6206], ["Si", 0.4984, 0.9968, 0.6206], ["Si", 0.6645, 0.3299, 0.6217], ["Si", 0.831, 0.6682, 0.6233], ["Si", 0.833, 0.1669, 0.6227], ["C", 0.166, 0.6655, 0.6075], ["C", 0.3327, 0.9974, 0.6067], ["C", 0.1671, 0.1634, 0.6063], ["C", 0.3303, 0.4984, 0.6072], ["C", 0.4995, 0.8316, 0.607], ["C", 0.5, 0.334, 0.6076], ["C", 0.664, 0.6652, 0.6079], ["C", 0.8334, 0.0014, 0.6073], ["C", 0.6656, 0.165, 0.6075], ["C", 0.8306, 0.4992, 0.6081], ["C", 0.9969, 0.8307, 0.6069], ["C", 0.9998, 0.333, 0.608], ["Si", 0.1663, 0.6661, 0.5644], ["Si", 0.333, 0.9995, 0.5639], ["Si", 0.1668, 0.166, 0.5639], ["Si", 0.333, 0.4999, 0.5644], ["Si", 0.4999, 0.8329, 0.5641], ["Si", 0.5003, 0.334, 0.5645], ["Si", 0.6663, 0.6662, 0.5648], ["Si", 0.8333, 0.0004, 0.5644], ["Si", 0.6666, 0.1665, 0.5644], ["Si", 0.8326, 0.5001, 0.5647], ["Si", 0.9989, 0.8325, 0.5643], ["Si", 0.9999, 0.3333, 0.5646], ["C", 0.1667, 0.5, 0.55], ["C", 0.3333, 0.8333, 0.55], ["C", 0.1667, 1.0, 0.55], ["C", 0.3333, 0.3333, 0.55], ["C", 0.5, 0.6667, 0.55], ["C", 0.5, 0.1667, 0.55], ["C", 0.6667, 0.5, 0.55], ["C", 0.8333, 0.8333, 0.55], ["C", 0.6667, 1.0, 0.55], ["C", 0.8333, 0.3333, 0.55], ["C", 0.0, 0.6667, 0.55], ["C", 0.0, 0.1667, 0.55], ["Si", 0.1667, 0.5, 0.5071], ["Si", 0.3333, 0.8333, 0.5071], ["Si", 0.1667, 1.0, 0.5071], ["Si", 0.3333, 0.3333, 0.5071], ["Si", 0.5, 0.6667, 0.5071], ["Si", 0.5, 0.1667, 0.5071], ["Si", 0.6667, 0.5, 0.5071], ["Si", 0.8333, 0.8333, 0.5071], ["Si", 0.6667, 1.0, 0.5071], ["Si", 0.8333, 0.3333, 0.5071], ["Si", 0.0, 0.6667, 0.5071], ["Si", 0.0, 0.1667, 0.5071], ["C", 0.1667, 0.6667, 0.4928], ["C", 0.3333, 0.0, 0.4928], ["C", 0.1667, 0.1667, 0.4928], ["C", 0.3333, 0.5, 0.4928], ["C", 0.5, 0.8333, 0.4928], ["C", 0.5, 0.3333, 0.4928], ["C", 0.6667, 0.6667, 0.4928], ["C", 0.8333, 0.0, 0.4928], ["C", 0.6667, 0.1667, 0.4928], ["C", 0.8333, 0.5, 0.4928], ["C", 0.0, 0.8333, 0.4928], ["C", 0.0, 0.3333, 0.4928], ["Si", 0.1667, 0.6667, 0.45], ["Si", 0.3333, 0.0, 0.45], ["Si", 0.1667, 0.1667, 0.45], ["Si", 0.3333, 0.5, 0.45], ["Si", 0.5, 0.8333, 0.45], ["Si", 0.5, 0.3333, 0.45], ["Si", 0.6667, 0.6667, 0.45], ["Si", 0.8333, 0.0, 0.45], ["Si", 0.6667, 0.1667, 0.45], ["Si", 0.8333, 0.5, 0.45], ["Si", 0.0, 0.8333, 0.45], ["Si", 0.0, 0.3333, 0.45], ["C", 1.0, 0.5, 0.4359], ["C", 0.1667, 0.8333, 0.4359], ["C", 0.0, 0.0, 0.4359], ["C", 0.1667, 0.3333, 0.4359], ["C", 0.3333, 0.6667, 0.4359], ["C", 0.3333, 0.1667, 0.4359], ["C", 0.5, 0.5, 0.4359], ["C", 0.6667, 0.8333, 0.4359], ["C", 0.5, 1.0, 0.4359], ["C", 0.6667, 0.3333, 0.4359], ["C", 0.8333, 0.6667, 0.4359], ["C", 0.8333, 0.1667, 0.4359], ["Si", 1.0, 0.5, 0.3929], ["Si", 0.1667, 0.8333, 0.3929], ["Si", 0.0, 0.0, 0.3929], ["Si", 0.1667, 0.3333, 0.3929], ["Si", 0.3333, 0.6667, 0.3929], ["Si", 0.3333, 0.1667, 0.3929], ["Si", 0.5, 0.5, 0.3929], ["Si", 0.6667, 0.8333, 0.3929], ["Si", 0.5, 1.0, 0.3929], ["Si", 0.6667, 0.3333, 0.3929], ["Si", 0.8333, 0.6667, 0.3929], ["Si", 0.8333, 0.1667, 0.3929], ["C", 0.1667, 0.6667, 0.3786], ["C", 0.3333, 0.0, 0.3786], ["C", 0.1667, 0.1667, 0.3786], ["C", 0.3333, 0.5, 0.3786], ["C", 0.5, 0.8333, 0.3786], ["C", 0.5, 0.3333, 0.3786], ["C", 0.6667, 0.6667, 0.3786], ["C", 0.8333, 0.0, 0.3786], ["C", 0.6667, 0.1667, 0.3786], ["C", 0.8333, 0.5, 0.3786], ["C", 0.0, 0.8333, 0.3786], ["C", 0.0, 0.3333, 0.3786], ["H", 0.1667, 0.6667, 0.3544], ["H", 0.3333, 0.0, 0.3544], ["H", 0.1667, 0.1667, 0.3544], ["H", 0.3333, 0.5, 0.3544], ["H", 0.5, 0.8333, 0.3544], ["H", 0.5, 0.3333, 0.3544], ["H", 0.6667, 0.6667, 0.3544], ["H", 0.8333, 0.0, 0.3544], ["H", 0.6667, 0.1667, 0.3544], ["H", 0.8333, 0.5, 0.3544], ["H", 0.0, 0.8333, 0.3544], ["H", 0.0, 0.3333, 0.3544], ["Si", 0.9968, 0.5045, 0.999], ["Si", 0.167, 0.8402, 0.9974], ["Si", 0.0015, 0.0085, 1.0], ["Si", 0.1687, 0.3409, 0.9994], ["Si", 0.3367, 0.672, 0.9999], ["Si", 0.3395, 0.1705, 0.0002], ["Si", 0.499, 0.5018, 0.9997], ["Si", 0.6664, 0.8401, 0.999], ["Si", 0.4979, 0.0017, 0.0024], ["Si", 0.6677, 0.3387, 0.0009], ["Si", 0.8332, 0.6721, 0.9996], ["Si", 0.8348, 0.1711, 0.0015], ["C", 0.1664, 0.6717, 0.0126], ["C", 0.3312, 0.0013, 0.0145], ["C", 0.1714, 0.1732, 0.0131], ["C", 0.3349, 0.5046, 0.0143], ["C", 0.5012, 0.837, 0.0152], ["C", 0.5018, 0.3373, 0.0148], ["C", 0.666, 0.6715, 0.0129], ["C", 0.8333, 0.0036, 0.0146], ["C", 0.6665, 0.1702, 0.0143], ["C", 0.8332, 0.5052, 0.0143], ["C", 0.0015, 0.839, 0.013], ["C", 0.0005, 0.3387, 0.0142], ["Si", 0.1665, 0.6678, 0.0563], ["Si", 0.3321, 0.9994, 0.0573], ["Si", 0.1677, 0.1681, 0.0566], ["Si", 0.3336, 0.5008, 0.057], ["Si", 0.5003, 0.8335, 0.0575], ["Si", 0.5002, 0.334, 0.0573], ["Si", 0.6664, 0.6676, 0.0565], ["Si", 0.8331, 0.0001, 0.0572], ["Si", 0.6667, 0.1673, 0.0574], ["Si", 0.8335, 0.501, 0.0571], ["Si", 0.0007, 0.8343, 0.0565], ["Si", 0.0005, 0.3346, 0.057], ["C", 0.1667, 0.5, 0.0712], ["C", 0.3333, 0.8333, 0.0712], ["C", 0.1667, 1.0, 0.0712], ["C", 0.3333, 0.3333, 0.0712], ["C", 0.5, 0.6667, 0.0712], ["C", 0.5, 0.1667, 0.0712], ["C", 0.6667, 0.5, 0.0712], ["C", 0.8333, 0.8333, 0.0712], ["C", 0.6667, 1.0, 0.0712], ["C", 0.8333, 0.3333, 0.0712], ["C", 0.0, 0.6667, 0.0712], ["C", 0.0, 0.1667, 0.0712], ["Si", 0.1667, 0.5, 0.1142], ["Si", 0.3333, 0.8333, 0.1142], ["Si", 0.1667, 1.0, 0.1142], ["Si", 0.3333, 0.3333, 0.1142], ["Si", 0.5, 0.6667, 0.1142], ["Si", 0.5, 0.1667, 0.1142], ["Si", 0.6667, 0.5, 0.1142], ["Si", 0.8333, 0.8333, 0.1142], ["Si", 0.6667, 1.0, 0.1142], ["Si", 0.8333, 0.3333, 0.1142], ["Si", 0.0, 0.6667, 0.1142], ["Si", 0.0, 0.1667, 0.1142], ["C", 0.1667, 0.6667, 0.1285], ["C", 0.3333, 0.0, 0.1285], ["C", 0.1667, 0.1667, 0.1285], ["C", 0.3333, 0.5, 0.1285], ["C", 0.5, 0.8333, 0.1285], ["C", 0.5, 0.3333, 0.1285], ["C", 0.6667, 0.6667, 0.1285], ["C", 0.8333, 0.0, 0.1285], ["C", 0.6667, 0.1667, 0.1285], ["C", 0.8333, 0.5, 0.1285], ["C", 0.0, 0.8333, 0.1285], ["C", 0.0, 0.3333, 0.1285], ["Si", 0.1667, 0.6667, 0.1713], ["Si", 0.3333, 0.0, 0.1713], ["Si", 0.1667, 0.1667, 0.1713], ["Si", 0.3333, 0.5, 0.1713], ["Si", 0.5, 0.8333, 0.1713], ["Si", 0.5, 0.3333, 0.1713], ["Si", 0.6667, 0.6667, 0.1713], ["Si", 0.8333, 0.0, 0.1713], ["Si", 0.6667, 0.1667, 0.1713], ["Si", 0.8333, 0.5, 0.1713], ["Si", 0.0, 0.8333, 0.1713], ["Si", 0.0, 0.3333, 0.1713], ["C", 1.0, 0.5, 0.1854], ["C", 0.1667, 0.8333, 0.1854], ["C", 0.0, 0.0, 0.1854], ["C", 0.1667, 0.3333, 0.1854], ["C", 0.3333, 0.6667, 0.1854], ["C", 0.3333, 0.1667, 0.1854], ["C", 0.5, 0.5, 0.1854], ["C", 0.6667, 0.8333, 0.1854], ["C", 0.5, 1.0, 0.1854], ["C", 0.6667, 0.3333, 0.1854], ["C", 0.8333, 0.6667, 0.1854], ["C", 0.8333, 0.1667, 0.1854], ["Si", 1.0, 0.5, 0.2283], ["Si", 0.1667, 0.8333, 0.2283], ["Si", 0.0, 0.0, 0.2283], ["Si", 0.1667, 0.3333, 0.2283], ["Si", 0.3333, 0.6667, 0.2283], ["Si", 0.3333, 0.1667, 0.2283], ["Si", 0.5, 0.5, 0.2283], ["Si", 0.6667, 0.8333, 0.2283], ["Si", 0.5, 1.0, 0.2283], ["Si", 0.6667, 0.3333, 0.2283], ["Si", 0.8333, 0.6667, 0.2283], ["Si", 0.8333, 0.1667, 0.2283], ["C", 0.1667, 0.6667, 0.2426], ["C", 0.3333, 0.0, 0.2426], ["C", 0.1667, 0.1667, 0.2426], ["C", 0.3333, 0.5, 0.2426], ["C", 0.5, 0.8333, 0.2426], ["C", 0.5, 0.3333, 0.2426], ["C", 0.6667, 0.6667, 0.2426], ["C", 0.8333, 0.0, 0.2426], ["C", 0.6667, 0.1667, 0.2426], ["C", 0.8333, 0.5, 0.2426], ["C", 0.0, 0.8333, 0.2426], ["C", 0.0, 0.3333, 0.2426], ["H", 0.1667, 0.6667, 0.2669], ["H", 0.3333, 0.0, 0.2669], ["H", 0.1667, 0.1667, 0.2669], ["H", 0.3333, 0.5, 0.2669], ["H", 0.5, 0.8333, 0.2669], ["H", 0.5, 0.3333, 0.2669], ["H", 0.6667, 0.6667, 0.2669], ["H", 0.8333, 0.0, 0.2669], ["H", 0.6667, 0.1667, 0.2669], ["H", 0.8333, 0.5, 0.2669], ["H", 0.0, 0.8333, 0.2669], ["H", 0.0, 0.3333, 0.2669], ["O", 0.367, 0.1668, 0.9634], ["O", 0.2594, 0.3093, 0.8403], ["O", 0.1556, 0.8888, 0.7694], ["Si", 0.9416, 0.887, 0.8741], ["Zr", 0.0224, 0.6846, 0.6885], ["Zr", 0.1726, 0.1354, 0.6879], ["N", 0.9532, 0.7295, 0.8737], ["N", 0.5193, 0.3214, 0.8428], ["Zr", 0.8114, 0.3059, 0.932], ["Zr", 0.5464, 0.1827, 0.8117], ["Zr", 0.6443, 0.4911, 0.6836], ["O", 0.176, 0.1687, 0.7711], ["N", 0.3518, 0.6866, 0.9609], ["O", 0.8158, 0.4813, 0.9088], ["N", 0.4829, 0.4958, 0.6623], ["O", 0.6715, 0.6094, 0.8304], ["O", 0.1418, 0.6768, 0.9109], ["O", 0.9902, 0.5061, 0.6593], ["N", 0.2025, 0.7857, 0.8219], ["Zr", 0.9938, 0.9359, 0.7545], ["Zr", 0.1446, 0.7409, 0.8675], ["N", 0.6035, 0.826, 0.7863], ["N", 0.2911, 0.0633, 0.7186], ["Si", 0.1785, 0.9157, 0.8063], ["Zr", 0.5952, 0.0542, 0.8841], ["Zr", 0.845, 0.8705, 0.6895], ["O", 0.4965, 0.99, 0.6582], ["N", 0.6564, 0.8603, 0.9594], ["O", 0.0295, 0.3492, 0.7838], ["O", 0.8344, 0.1744, 0.9638], ["N", 0.7964, 0.1291, 0.9021], ["N", 0.9487, 0.1932, 0.8342], ["Zr", 0.7058, 0.4846, 0.8651], ["Zr", 0.8392, 0.0045, 0.935], ["Zr", 0.3453, 0.0099, 0.9295], ["O", 0.8332, 0.1806, 0.6597], ["O", 0.4688, 0.9948, 0.7782], ["N", 0.2737, 0.3249, 0.7182], ["Zr", 0.2798, 0.4821, 0.6889], ["Si", 0.891, 0.1946, 0.7988], ["O", 0.4838, 0.9833, 0.9647], ["O", 0.8393, 0.6752, 0.9626], ["O", 0.17, 0.8575, 0.9588], ["O", 0.156, 0.8254, 0.6576], ["N", 0.6854, 0.874, 0.7217], ["Zr", 0.5193, 0.8379, 0.6894], ["O", 0.8286, 0.2009, 0.7314], ["O", 0.7364, 0.1812, 0.7928], ["O", 0.912, 0.8892, 0.9104], ["Zr", 0.7585, 0.5127, 0.7543], ["N", 0.9863, 0.5042, 0.9594], ["N", 0.8972, 0.0521, 0.7811], ["O", 0.9553, 0.7948, 0.718], ["O", 0.3895, 0.6346, 0.8306], ["Zr", 0.7699, 0.8186, 0.8102], ["O", 0.3389, 0.1543, 0.6575], ["Zr", 0.5573, 0.6733, 0.7502], ["N", 0.3043, 0.0844, 0.8172], ["O", 0.5744, 0.4829, 0.896], ["N", 0.8274, 0.6719, 0.663], ["Zr", 0.3214, 0.1726, 0.8637], ["Zr", 0.1654, 0.5212, 0.9384], ["O", 0.6712, 0.34, 0.9632], ["O", 0.0868, 0.0399, 0.8626], ["Zr", 0.5175, 0.356, 0.933], ["O", 0.1696, 0.3633, 0.9629], ["O", 0.7465, 0.3067, 0.8567], ["O", 0.6718, 0.8437, 0.6585], ["Zr", 0.9577, 0.6758, 0.9282], ["Zr", 0.6679, 0.0179, 0.7528], ["O", 0.0147, 0.9084, 0.8092], ["O", 0.655, 0.5881, 0.724], ["O", 0.7933, 0.726, 0.7707], ["O", 0.1733, 0.3126, 0.6577], ["Zr", 0.4295, 0.8198, 0.8098], ["N", 0.4452, 0.4749, 0.7758], ["N", 0.4713, 0.8902, 0.912], ["O", 0.5993, 0.3298, 0.7753], ["O", 0.2813, 0.6983, 0.7739], ["O", 0.0238, 0.3802, 0.9076], ["O", 0.5523, 0.3119, 0.716], ["O", 0.0586, 0.5241, 0.846], ["Zr", 0.0992, 0.1361, 0.8168], ["O", 0.8465, 0.4917, 0.7137], ["O", 0.8109, 0.88, 0.8539], ["N", 0.0009, 1.0, 0.6596], ["O", 0.5747, 0.1912, 0.9145], ["Zr", 0.9365, 0.3197, 0.8656], ["O", 0.4141, 0.6548, 0.717], ["Zr", 0.0575, 0.2567, 0.7409], ["Zr", 0.4694, 0.1279, 0.6908], ["Zr", 0.3091, 0.8877, 0.7412], ["O", 0.6573, 0.3203, 0.6601], ["O", 0.9925, 0.0243, 0.9635], ["Zr", 0.8806, 0.3283, 0.6933], ["O", 0.1948, 0.7306, 0.7135], ["O", 0.495, 0.4815, 0.9629], ["O", 0.3442, 0.6712, 0.6591], ["O", 0.9299, 0.5616, 0.7807], ["O", 0.5313, 0.0031, 0.8388], ["O", 0.3392, 0.199, 0.9097], ["N", 0.9993, 0.0614, 0.7188], ["Si", 0.4933, 0.8418, 0.9472], ["Zr", 0.1006, 0.5722, 0.7984], ["N", 0.0792, 0.4087, 0.7092], ["Zr", 0.3845, 0.2791, 0.7495], ["Zr", 0.4486, 0.4828, 0.8214], ["N", 0.5111, 0.9897, 0.7182], ["O", 0.2877, 0.9627, 0.8833]]}, "structure_after_r2scan": {"lattice_angstrom": [[9.228, 5.328, 0.0], [-9.228, 5.328, 0.0], [0.0, 0.0, 44.11]], "sites_fractional": [["Si", 0.9993, 0.4988, 0.6216], ["Si", 0.1645, 0.8309, 0.6206], ["Si", 0.0003, 0.997, 0.621], ["Si", 0.1672, 0.3265, 0.6205], ["Si", 0.3341, 0.6646, 0.6213], ["Si", 0.3353, 0.1629, 0.6199], ["Si", 0.4961, 0.498, 0.6231], ["Si", 0.6685, 0.833, 0.6205], ["Si", 0.4992, 0.9952, 0.6205], ["Si", 0.6649, 0.3279, 0.6214], ["Si", 0.8324, 0.6671, 0.6231], ["Si", 0.8338, 0.166, 0.6223], ["C", 0.1668, 0.6644, 0.6074], ["C", 0.3334, 0.9962, 0.6066], ["C", 0.168, 0.1625, 0.6063], ["C", 0.3312, 0.4972, 0.6072], ["C", 0.5004, 0.8305, 0.6069], ["C", 0.5006, 0.3325, 0.6075], ["C", 0.6653, 0.6646, 0.6078], ["C", 0.834, 0.0004, 0.6072], ["C", 0.6662, 0.1635, 0.6073], ["C", 0.8315, 0.4978, 0.6081], ["C", 0.9981, 0.8301, 0.6067], ["C", 0.0009, 0.3321, 0.6079], ["Si", 0.1665, 0.6659, 0.5644], ["Si", 0.3331, 0.9992, 0.564], ["Si", 0.1669, 0.1657, 0.5639], ["Si", 0.3331, 0.4996, 0.5644], ["Si", 0.5, 0.8326, 0.5641], ["Si", 0.5003, 0.3337, 0.5645], ["Si", 0.6665, 0.6661, 0.5647], ["Si", 0.8334, 0.0002, 0.5644], ["Si", 0.6666, 0.1662, 0.5643], ["Si", 0.8328, 0.4999, 0.5648], ["Si", 0.999, 0.8324, 0.5643], ["Si", 0.0002, 0.3332, 0.5646], ["C", 0.1667, 0.5, 0.55], ["C", 0.3333, 0.8333, 0.55], ["C", 0.1667, 1.0, 0.55], ["C", 0.3333, 0.3333, 0.55], ["C", 0.5, 0.6667, 0.55], ["C", 0.5, 0.1667, 0.55], ["C", 0.6667, 0.5, 0.55], ["C", 0.8333, 0.8333, 0.55], ["C", 0.6667, 1.0, 0.55], ["C", 0.8333, 0.3333, 0.55], ["C", 0.0, 0.6667, 0.55], ["C", 0.0, 0.1667, 0.55], ["Si", 0.1667, 0.5, 0.5071], ["Si", 0.3333, 0.8333, 0.5071], ["Si", 0.1667, 1.0, 0.5071], ["Si", 0.3333, 0.3333, 0.5071], ["Si", 0.5, 0.6667, 0.5071], ["Si", 0.5, 0.1667, 0.5071], ["Si", 0.6667, 0.5, 0.5071], ["Si", 0.8333, 0.8333, 0.5071], ["Si", 0.6667, 1.0, 0.5071], ["Si", 0.8333, 0.3333, 0.5071], ["Si", 0.0, 0.6667, 0.5071], ["Si", 0.0, 0.1667, 0.5071], ["C", 0.1667, 0.6667, 0.4928], ["C", 0.3333, 0.0, 0.4928], ["C", 0.1667, 0.1667, 0.4928], ["C", 0.3333, 0.5, 0.4928], ["C", 0.5, 0.8333, 0.4928], ["C", 0.5, 0.3333, 0.4928], ["C", 0.6667, 0.6667, 0.4928], ["C", 0.8333, 0.0, 0.4928], ["C", 0.6667, 0.1667, 0.4928], ["C", 0.8333, 0.5, 0.4928], ["C", 0.0, 0.8333, 0.4928], ["C", 0.0, 0.3333, 0.4928], ["Si", 0.1667, 0.6667, 0.45], ["Si", 0.3333, 0.0, 0.45], ["Si", 0.1667, 0.1667, 0.45], ["Si", 0.3333, 0.5, 0.45], ["Si", 0.5, 0.8333, 0.45], ["Si", 0.5, 0.3333, 0.45], ["Si", 0.6667, 0.6667, 0.45], ["Si", 0.8333, 0.0, 0.45], ["Si", 0.6667, 0.1667, 0.45], ["Si", 0.8333, 0.5, 0.45], ["Si", 0.0, 0.8333, 0.45], ["Si", 0.0, 0.3333, 0.45], ["C", 1.0, 0.5, 0.4359], ["C", 0.1667, 0.8333, 0.4359], ["C", 0.0, 0.0, 0.4359], ["C", 0.1667, 0.3333, 0.4359], ["C", 0.3333, 0.6667, 0.4359], ["C", 0.3333, 0.1667, 0.4359], ["C", 0.5, 0.5, 0.4359], ["C", 0.6667, 0.8333, 0.4359], ["C", 0.5, 1.0, 0.4359], ["C", 0.6667, 0.3333, 0.4359], ["C", 0.8333, 0.6667, 0.4359], ["C", 0.8333, 0.1667, 0.4359], ["Si", 1.0, 0.5, 0.3929], ["Si", 0.1667, 0.8333, 0.3929], ["Si", 0.0, 0.0, 0.3929], ["Si", 0.1667, 0.3333, 0.3929], ["Si", 0.3333, 0.6667, 0.3929], ["Si", 0.3333, 0.1667, 0.3929], ["Si", 0.5, 0.5, 0.3929], ["Si", 0.6667, 0.8333, 0.3929], ["Si", 0.5, 1.0, 0.3929], ["Si", 0.6667, 0.3333, 0.3929], ["Si", 0.8333, 0.6667, 0.3929], ["Si", 0.8333, 0.1667, 0.3929], ["C", 0.1667, 0.6667, 0.3786], ["C", 0.3333, 0.0, 0.3786], ["C", 0.1667, 0.1667, 0.3786], ["C", 0.3333, 0.5, 0.3786], ["C", 0.5, 0.8333, 0.3786], ["C", 0.5, 0.3333, 0.3786], ["C", 0.6667, 0.6667, 0.3786], ["C", 0.8333, 0.0, 0.3786], ["C", 0.6667, 0.1667, 0.3786], ["C", 0.8333, 0.5, 0.3786], ["C", 0.0, 0.8333, 0.3786], ["C", 0.0, 0.3333, 0.3786], ["H", 0.1667, 0.6667, 0.3544], ["H", 0.3333, 0.0, 0.3544], ["H", 0.1667, 0.1667, 0.3544], ["H", 0.3333, 0.5, 0.3544], ["H", 0.5, 0.8333, 0.3544], ["H", 0.5, 0.3333, 0.3544], ["H", 0.6667, 0.6667, 0.3544], ["H", 0.8333, 0.0, 0.3544], ["H", 0.6667, 0.1667, 0.3544], ["H", 0.8333, 0.5, 0.3544], ["H", 0.0, 0.8333, 0.3544], ["H", 0.0, 0.3333, 0.3544], ["Si", 0.9963, 0.502, 0.9989], ["Si", 0.1657, 0.8376, 0.9978], ["Si", 0.0001, 0.0058, 0.9999], ["Si", 0.1679, 0.3381, 0.9997], ["Si", 0.3361, 0.6691, 0.9999], ["Si", 0.3381, 0.1675, 0.0003], ["Si", 0.4982, 0.4991, 0.9996], ["Si", 0.6658, 0.8376, 0.9991], ["Si", 0.4967, 0.9992, 0.0023], ["Si", 0.667, 0.3364, 0.0008], ["Si", 0.8328, 0.6697, 0.9995], ["Si", 0.834, 0.169, 0.0015], ["C", 0.1658, 0.6694, 0.0125], ["C", 0.3306, 0.9992, 0.0146], ["C", 0.1702, 0.1706, 0.0131], ["C", 0.3343, 0.5021, 0.0144], ["C", 0.5004, 0.8351, 0.0153], ["C", 0.501, 0.3349, 0.0148], ["C", 0.6656, 0.6691, 0.0128], ["C", 0.8326, 0.0019, 0.0147], ["C", 0.6655, 0.168, 0.0142], ["C", 0.8326, 0.5031, 0.0142], ["C", 0.0003, 0.837, 0.0131], ["C", 0.9998, 0.3365, 0.0142], ["Si", 0.1662, 0.6672, 0.0563], ["Si", 0.3319, 0.9991, 0.0573], ["Si", 0.1676, 0.1675, 0.0566], ["Si", 0.3336, 0.5003, 0.0569], ["Si", 0.5001, 0.8331, 0.0575], ["Si", 0.5001, 0.3336, 0.0572], ["Si", 0.6663, 0.6671, 0.0564], ["Si", 0.8328, 0.9998, 0.0572], ["Si", 0.6664, 0.1668, 0.0573], ["Si", 0.8334, 0.5006, 0.057], ["Si", 0.0003, 0.8339, 0.0565], ["Si", 0.0002, 0.3343, 0.057], ["C", 0.1667, 0.5, 0.0712], ["C", 0.3333, 0.8333, 0.0712], ["C", 0.1667, 1.0, 0.0712], ["C", 0.3333, 0.3333, 0.0712], ["C", 0.5, 0.6667, 0.0712], ["C", 0.5, 0.1667, 0.0712], ["C", 0.6667, 0.5, 0.0712], ["C", 0.8333, 0.8333, 0.0712], ["C", 0.6667, 1.0, 0.0712], ["C", 0.8333, 0.3333, 0.0712], ["C", 0.0, 0.6667, 0.0712], ["C", 0.0, 0.1667, 0.0712], ["Si", 0.1667, 0.5, 0.1142], ["Si", 0.3333, 0.8333, 0.1142], ["Si", 0.1667, 1.0, 0.1142], ["Si", 0.3333, 0.3333, 0.1142], ["Si", 0.5, 0.6667, 0.1142], ["Si", 0.5, 0.1667, 0.1142], ["Si", 0.6667, 0.5, 0.1142], ["Si", 0.8333, 0.8333, 0.1142], ["Si", 0.6667, 1.0, 0.1142], ["Si", 0.8333, 0.3333, 0.1142], ["Si", 0.0, 0.6667, 0.1142], ["Si", 0.0, 0.1667, 0.1142], ["C", 0.1667, 0.6667, 0.1285], ["C", 0.3333, 0.0, 0.1285], ["C", 0.1667, 0.1667, 0.1285], ["C", 0.3333, 0.5, 0.1285], ["C", 0.5, 0.8333, 0.1285], ["C", 0.5, 0.3333, 0.1285], ["C", 0.6667, 0.6667, 0.1285], ["C", 0.8333, 0.0, 0.1285], ["C", 0.6667, 0.1667, 0.1285], ["C", 0.8333, 0.5, 0.1285], ["C", 0.0, 0.8333, 0.1285], ["C", 0.0, 0.3333, 0.1285], ["Si", 0.1667, 0.6667, 0.1713], ["Si", 0.3333, 0.0, 0.1713], ["Si", 0.1667, 0.1667, 0.1713], ["Si", 0.3333, 0.5, 0.1713], ["Si", 0.5, 0.8333, 0.1713], ["Si", 0.5, 0.3333, 0.1713], ["Si", 0.6667, 0.6667, 0.1713], ["Si", 0.8333, 0.0, 0.1713], ["Si", 0.6667, 0.1667, 0.1713], ["Si", 0.8333, 0.5, 0.1713], ["Si", 0.0, 0.8333, 0.1713], ["Si", 0.0, 0.3333, 0.1713], ["C", 1.0, 0.5, 0.1854], ["C", 0.1667, 0.8333, 0.1854], ["C", 0.0, 0.0, 0.1854], ["C", 0.1667, 0.3333, 0.1854], ["C", 0.3333, 0.6667, 0.1854], ["C", 0.3333, 0.1667, 0.1854], ["C", 0.5, 0.5, 0.1854], ["C", 0.6667, 0.8333, 0.1854], ["C", 0.5, 1.0, 0.1854], ["C", 0.6667, 0.3333, 0.1854], ["C", 0.8333, 0.6667, 0.1854], ["C", 0.8333, 0.1667, 0.1854], ["Si", 1.0, 0.5, 0.2283], ["Si", 0.1667, 0.8333, 0.2283], ["Si", 0.0, 0.0, 0.2283], ["Si", 0.1667, 0.3333, 0.2283], ["Si", 0.3333, 0.6667, 0.2283], ["Si", 0.3333, 0.1667, 0.2283], ["Si", 0.5, 0.5, 0.2283], ["Si", 0.6667, 0.8333, 0.2283], ["Si", 0.5, 1.0, 0.2283], ["Si", 0.6667, 0.3333, 0.2283], ["Si", 0.8333, 0.6667, 0.2283], ["Si", 0.8333, 0.1667, 0.2283], ["C", 0.1667, 0.6667, 0.2426], ["C", 0.3333, 0.0, 0.2426], ["C", 0.1667, 0.1667, 0.2426], ["C", 0.3333, 0.5, 0.2426], ["C", 0.5, 0.8333, 0.2426], ["C", 0.5, 0.3333, 0.2426], ["C", 0.6667, 0.6667, 0.2426], ["C", 0.8333, 0.0, 0.2426], ["C", 0.6667, 0.1667, 0.2426], ["C", 0.8333, 0.5, 0.2426], ["C", 0.0, 0.8333, 0.2426], ["C", 0.0, 0.3333, 0.2426], ["H", 0.1667, 0.6667, 0.2669], ["H", 0.3333, 0.0, 0.2669], ["H", 0.1667, 0.1667, 0.2669], ["H", 0.3333, 0.5, 0.2669], ["H", 0.5, 0.8333, 0.2669], ["H", 0.5, 0.3333, 0.2669], ["H", 0.6667, 0.6667, 0.2669], ["H", 0.8333, 0.0, 0.2669], ["H", 0.6667, 0.1667, 0.2669], ["H", 0.8333, 0.5, 0.2669], ["H", 0.0, 0.8333, 0.2669], ["H", 0.0, 0.3333, 0.2669], ["O", 0.3649, 0.1615, 0.9635], ["O", 0.263, 0.3024, 0.8394], ["O", 0.1624, 0.8851, 0.7693], ["Si", 0.9441, 0.8849, 0.874], ["Zr", 0.0268, 0.6825, 0.6881], ["Zr", 0.1745, 0.1327, 0.6872], ["N", 0.9569, 0.7286, 0.875], ["N", 0.5204, 0.3157, 0.8425], ["Zr", 0.809, 0.3009, 0.932], ["Zr", 0.5521, 0.1775, 0.8119], ["Zr", 0.6474, 0.4881, 0.6833], ["O", 0.1804, 0.1622, 0.7709], ["N", 0.3509, 0.6815, 0.961], ["O", 0.8202, 0.4742, 0.9078], ["N", 0.4872, 0.4933, 0.662], ["O", 0.671, 0.6033, 0.8308], ["O", 0.1474, 0.6758, 0.9113], ["O", 0.9937, 0.5035, 0.6593], ["N", 0.207, 0.7807, 0.8218], ["Zr", 0.0016, 0.932, 0.7543], ["Zr", 0.1444, 0.7328, 0.8674], ["N", 0.6079, 0.8203, 0.7858], ["N", 0.2944, 0.0595, 0.7183], ["Si", 0.1838, 0.9107, 0.8062], ["Zr", 0.5911, 0.0469, 0.8844], ["Zr", 0.847, 0.8668, 0.6892], ["O", 0.4976, 0.9865, 0.658], ["N", 0.6565, 0.8579, 0.9598], ["O", 0.0328, 0.3428, 0.7834], ["O", 0.8333, 0.1724, 0.9638], ["N", 0.7954, 0.13, 0.9017], ["N", 0.9561, 0.1927, 0.834], ["Zr", 0.7043, 0.4769, 0.8649], ["Zr", 0.8384, 0.0026, 0.9352], ["Zr", 0.3411, 0.0012, 0.9297], ["O", 0.8362, 0.1791, 0.6594], ["O", 0.4728, 0.9878, 0.778], ["N", 0.2779, 0.3205, 0.7179], ["Zr", 0.2841, 0.48, 0.6889], ["Si", 0.8947, 0.1887, 0.7988], ["O", 0.4805, 0.9778, 0.9645], ["O", 0.8398, 0.6713, 0.9623], ["O", 0.1676, 0.852, 0.9592], ["O", 0.1568, 0.824, 0.6574], ["N", 0.6874, 0.8692, 0.7212], ["Zr", 0.5199, 0.8335, 0.689], ["O", 0.8326, 0.1962, 0.7313], ["O", 0.7392, 0.1725, 0.7926], ["O", 0.9095, 0.8945, 0.9094], ["Zr", 0.7617, 0.504, 0.7542], ["N", 0.9871, 0.5013, 0.959], ["N", 0.9023, 0.0467, 0.7814], ["O", 0.9622, 0.7931, 0.7176], ["O", 0.3803, 0.6212, 0.8285], ["Zr", 0.7733, 0.8106, 0.8094], ["O", 0.3409, 0.1524, 0.6575], ["Zr", 0.5637, 0.6689, 0.7496], ["N", 0.3096, 0.0787, 0.8174], ["O", 0.5734, 0.4717, 0.8963], ["N", 0.8305, 0.6692, 0.6628], ["Zr", 0.3245, 0.1657, 0.8638], ["Zr", 0.1666, 0.5153, 0.9381], ["O", 0.6698, 0.3364, 0.9631], ["O", 0.0907, 0.035, 0.8623], ["Zr", 0.5112, 0.3467, 0.9337], ["O", 0.1678, 0.3589, 0.9631], ["O", 0.747, 0.3017, 0.8543], ["O", 0.6742, 0.8419, 0.6584], ["Zr", 0.959, 0.6664, 0.9288], ["Zr", 0.6713, 0.0149, 0.7523], ["O", 0.0202, 0.9029, 0.8088], ["O", 0.6628, 0.5849, 0.7237], ["O", 0.799, 0.7201, 0.7704], ["O", 0.1757, 0.311, 0.6576], ["Zr", 0.4328, 0.8137, 0.8095], ["N", 0.4534, 0.4696, 0.7749], ["N", 0.4727, 0.8833, 0.9122], ["O", 0.6039, 0.3211, 0.7753], ["O", 0.2831, 0.6943, 0.7733], ["O", 0.0297, 0.377, 0.9069], ["O", 0.5563, 0.3084, 0.7161], ["O", 0.0564, 0.5201, 0.846], ["Zr", 0.1011, 0.1291, 0.8169], ["O", 0.8514, 0.4876, 0.7134], ["O", 0.8171, 0.8775, 0.8525], ["N", 0.0014, 0.9968, 0.6595], ["O", 0.573, 0.1864, 0.9144], ["Zr", 0.9347, 0.3135, 0.8656], ["O", 0.4187, 0.6502, 0.717], ["Zr", 0.0623, 0.2519, 0.7412], ["Zr", 0.4734, 0.1248, 0.6905], ["Zr", 0.313, 0.8807, 0.7411], ["O", 0.6575, 0.3173, 0.6598], ["O", 0.9899, 0.0193, 0.9635], ["Zr", 0.8849, 0.3241, 0.6933], ["O", 0.204, 0.7292, 0.7119], ["O", 0.4932, 0.4778, 0.9628], ["O", 0.3464, 0.6675, 0.6589], ["O", 0.935, 0.5539, 0.78], ["O", 0.5343, 0.9953, 0.8388], ["O", 0.3341, 0.188, 0.9099], ["N", 0.002, 0.0566, 0.7188], ["Si", 0.4933, 0.8364, 0.9475], ["Zr", 0.1051, 0.5658, 0.7984], ["N", 0.083, 0.4017, 0.709], ["Zr", 0.387, 0.2707, 0.7489], ["Zr", 0.4492, 0.4757, 0.8205], ["N", 0.5146, 0.9865, 0.718], ["O", 0.295, 0.9586, 0.8829]]}, "definitions": "The barrier for holes is the channel's valence edge less the insulator's, and that for electrons is the insulator's conduction edge less the channel's. By our own rule, the glass's valence edge passes over one filled level for every 20 anions, which in oxides usually puts it 0.2 to 0.7 eV under the highest, and with nitrogen can put it further. Its conduction edge passes over up to as many empty levels that are spread over fewer than ten atoms.", "run_times": ["r²SCAN and HSE06 on the channel's crystal (8 atoms): 8 s on 16 vCPUs (Intel Xeon).", "melt, quench and vibrations of the glass with PET-MAD, 6 runs (104 atoms): 946 to 2,155 s each on 4 vCPUs (AMD EPYC, Intel Xeon).", "r²SCAN relaxation of the glass in the DFT code, 6 runs (104 atoms): 159 to 1,494 s each on 16 vCPUs (AMD EPYC, Intel Xeon).", "levels of the glass in the DFT code, once with HSE06 and twice with dielectric-dependent PBE0, 6 runs (104 atoms): 212 to 431 s each on 16 vCPUs (AMD EPYC).", "melt and quench of the insulator on the channel with PET-MAD, 10 runs (277 atoms): 911 to 1,389 s each on 16 vCPUs (AMD EPYC, Intel Xeon).", "r²SCAN relaxation of the stack in the DFT code, 10 runs (373 atoms): 162 to 456 s each on 16 vCPUs (AMD EPYC, Intel Xeon)."]}